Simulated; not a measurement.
{"fragment": "COOH", "formula": "CHO2", "covered_by": "O*, 7 in the cell, or 6.2 a nm²", "face": "Mo(110)", "about": "Part of a network of reactions for the thermal atomic layer deposition of Mo on itself. The slab was cut from the crystal at rev-vdW-DF2's lattice (a = 3.149 Å), and is 6.7 Å thick, with its lowest 50% of atoms held. In rev-vdW-DF2's tests of this slab with Cl, CO and an adatom, a finer k-mesh than the energies' moved an energy of adsorption by up to 0.03 eV (1.5%), a wider cell (where the site was the same) by 0.02 eV (0.8%), and more held layers by 0.02 eV (0.9%), where the percentages are of those energies' mean size. ", "method": "Plane-wave PAW DFT in our DFT code. rev-vdW-DF2 made the structures and vibrations, from starts that learned potentials proposed, and r²SCAN+rVV10, optB88-vdW and RPBE are single points on those structures. optB88-vdW is close kin to rev-vdW-DF2, so their agreement shows little. RPBE has no dispersion, so it binds large fragments too weakly, to the slab and to each other. A star marks what is adsorbed. Energies are electronic, with no zero-point energy unless they say so. PET-MAD ran with D3 dispersion. The slab is Mo64, with its lowest 32 atoms held, in a cell of 1.12 nm² by 22.5 Å, with a dipole correction. Its k-mesh is 2×2 shifted for structures and 3×3 for energies, which are extrapolated from a Gaussian smearing of 0.2 eV. Each energy had a search for lower electronic states. rev-vdW-DF2's also tested for a magnet, and the other methods have spin only where it found one. In a bond or a structure the slab's atoms are marked (s) and the layer's (l), and z is from the slab's highest atom under the layer alone. Atoms count as bonded within 1.22 times the sum of their covalent radii plus 0.1 Å, and hollows of different stacking aren't told apart. Wavenumbers are with the slab held still, so by the reduced mass the stretch of a bond to one of its atoms is too low, by up to about half where that atom is much the lighter. The layer is held still too, so the stretch of a heavy atom's bond to one of its light atoms can be several times too low. The layer's copies are spectators, and whatever the equation names is added to them. Every structure has that same count, which stay whole on the slab but are arranged anew, and its energy is taken against the layer alone, as its own search arranged it, which needn't be the lowest way. What is added can squeeze the spectators into the rest of a small cell, which can cost more than on a wide face at this coverage. Only a metal atom that is added, bare or in a complex, may bond to spectators, and not if one of its ligands is their like. Any other bond to one counts as another species, and so as another step. Whether such a layer would form, or last at a process's temperature, isn't tested here.", "the_layer_alone_in_rev-vdW-DF2": {"copies_by_their_bonds": {"O to 3 Mo": 7}}, "known_errors": ["Against 9 binding energies of H, O and small molecules on Ru, Rh and Ir, derived from measurements, the mean absolute error was 0.33 eV (29% of the mean size) in rev-vdW-DF2, 0.49 (43%) in r²SCAN+rVV10, 0.33 (29%) in optB88-vdW and 0.29 (25%) in RPBE. In rev-vdW-DF2, all of them were too strong. RPBE's error is mostly that of NH₃ and two alkanes, which it binds too weakly or not at all. In rev-vdW-DF2, 7 differences between them of over 0.2 eV (0.61 on average) were 25% off, and 100% had the right sign. So rev-vdW-DF2 missed our pass mark (0.2 eV and 25%, with differences under 50% off and 85% right in sign). Trends between faces are barely tested. No measured case had a halogen, a precursor or a large ligand, or was on Mo or a compound.", "That check is of clean faces. Among spectators only two values were checked, water's binding among O on Ru and CO's barrier to burning among O on Rh (with 0.44 of a layer, against the measured 0.5), and the mean absolute error was 0.18 eV (20% of the mean size) in rev-vdW-DF2, 0.33 (37%) in r²SCAN+rVV10, 0.18 (21%) in optB88-vdW and 0.27 (30%) in RPBE. These are too few for a pass.", "A lower arrangement may exist. A fragment that is no step's reactant has seldom had such a start.", "Of 161 random states and tops on covered faces, a search twice as long from another seed found one lower by over 0.1 eV for 29 (18%), by 1.12 eV at most, and only a higher one for 25. It found one for 1 of the 2 that had none.", "In 14 random cases with no spin in the narrower cells, VASP's r²SCAN+rVV10 gave the saddles' heights over their two ends within 0.008 eV of this program's on average (1.0% of their mean size), and 0.04 eV at worst."], "search": "The learned potential PET-MAD relaxed 72 starts, and then 32 changes to the lowest. Some were set aside, as it bonded to a spectator (6 starts); it broke up (5 starts). Another learned potential relaxed the lowest again. DFT relaxed 5 of the proposed structures.", "reaction": "2 H2O(g) + CH4(g) → COOH* + 3.5 H2(g)", "its_energy_eV": {"covered": {"rev-vdW-DF2": 0.79, "r²SCAN+rVV10": 0.88, "optB88-vdW": 0.75, "RPBE": 1.81, "range": "1.06 eV, 100% of their mean size (0.13 eV without RPBE)", "signs": "agree"}, "clean": {"rev-vdW-DF2": 0.56, "r²SCAN+rVV10": 0.6, "optB88-vdW": 0.51, "RPBE": 1.54}}, "rise_from_the_clean_face_eV": {"rev-vdW-DF2": 0.24, "r²SCAN+rVV10": 0.28, "optB88-vdW": 0.23, "RPBE": 0.27, "range": "0.05 eV, 20% of their mean size (0.05 eV without RPBE)", "signs": "agree"}, "in_rev-vdW-DF2": {"bonded": "O to 2 Mo; C to 2 Mo", "bonded_on_the_clean_face": "O to 3 Mo; C to 3 Mo", "bonds_to_the_slab_Å": {"O1–Mo(s)": [2.21, 2.22], "C2–Mo(s)": [2.1, 2.57]}, "own_bonds_Å": {"O1–C2": 1.32, "C2–O3": 1.32, "O3–H4": 0.99}, "bader_charge_e": -0.64, "bader_charges_e": {"O1": -1.11, "C2": 0.95, "O3": -1.08, "H4": 0.6}, "work_function_eV": {"the_layer_alone": 5.21, "with_it": 5.23}, "wavenumbers_cm-1": "65 169 247 276 370 475 680 735 1076 1260 1351 3415", "to_the_nearest_spectators_Å": ["H4–O(l) 2.06", "O1–O(l) 2.71", "O1–O(l) 3.10"], "structure_Å": "O1 0.00 0.00 1.76; C2 -0.25 -1.30 1.77; O3 -0.39 -1.82 2.97; H4 -0.58 -2.78 2.83; Mo(s) -1.30 0.23 -0.02; Mo(s) 1.38 0.18 0.04; Mo(s) -0.51 -2.30 -0.07; O(l) -0.77 -3.99 1.17; O(l) 1.76 1.95 1.09; O(l) -2.78 1.21 1.12"}, "run_times": ["a search for a fragment's layers with the learned potential PET-MAD (89 atoms): 1,288 s on 16 vCPUs (AMD EPYC).", "anneals by molecular dynamics, and relaxations with a learned potential, and not DFT (71 atoms): 128 s on one shared H100.", "relaxations with a learned potential, and not DFT, 2 runs (71 to 75 atoms): 1 s each on one shared H100.", "rev-vdW-DF2 relaxation of a slab in our DFT code, 10 runs (71 to 75 atoms): 40 to 370 s each on 16 vCPUs (AMD EPYC, Intel Xeon).", "rev-vdW-DF2 single point on a slab in our DFT code, with a search for lower electronic states, 3 runs (71 to 75 atoms): 17 to 277 s each on 16 vCPUs (AMD EPYC).", "a search for a fragment's poses with the learned potential PET-MAD (68 atoms): 92 s on 16 vCPUs (AMD EPYC).", "a search for a fragment's poses among spectators with the learned potential PET-MAD (75 atoms): 305 s on 16 vCPUs (Intel Xeon).", "r²SCAN+rVV10 single point on a slab in our DFT code, with a search for lower electronic states, 2 runs (71 to 75 atoms): 104 to 833 s each on 16 vCPUs (AMD EPYC, Intel Xeon).", "optB88-vdW single point on a slab in our DFT code, with a search for lower electronic states, 2 runs (71 to 75 atoms): 49 to 84 s each on 16 vCPUs (AMD EPYC).", "RPBE single point on a slab in our DFT code, with a search for lower electronic states, 2 runs (71 to 75 atoms): 34 to 52 s each on 16 vCPUs (AMD EPYC, Intel Xeon).", "rev-vdW-DF2 force constants of an adsorbate by finite differences in our DFT code (75 atoms): 332 s on 16 vCPUs (AMD EPYC)."]}